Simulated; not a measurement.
{"formula": "CsNa5Se3", "space_group": "Cmcm", "property": "refractive index and optical absorption", "method": {"name": "r²SCAN+rVV10 by independent particles, moved to HSE06's gap, without excitons, local fields, phonons or spin–orbit coupling", "program": "dft", "known_error": "In our tests on 54 crystals with direct gaps over 1.2 eV, it missed the refractive index measured below the gap by 3% on average, while Abbe numbers were about a quarter too high, and absorption near the edge was often only half the measured."}, "notes": ["The onsets share the error of HSE06's gap. In our tests on 150 semiconductors to which it gave 1 to 4 eV, HSE06 missed the measured gap by 0.3 eV on average, and was up to about 1 eV too narrow in ionic ones.", "The remaining notes are on the crystal's structure and ground state.", "The gap in r²SCAN+rVV10 is typically 20 to 30% too narrow, by our tests."], "caution": "Some of these results are doubtful; see the notes after them.", "structure": {"cell": {"a": 4.668, "b": 15.512, "c": 13.632}, "sites": [["Cs", "4c", 0, 0.1758, 0.25], ["Na", "4a", 0, 0, 0], ["Na", "8f", 0, 0.1934, 0.5647], ["Na", "8f", 0, 0.4582, 0.1413], ["Se", "4c", 0, 0.9076, 0.25], ["Se", "8f", 0, 0.3752, 0.545]], "relaxed_in": "r²SCAN+rVV10", "starting_structure": "a calculated one from the Alexandria database"}, "values": {"refractive_index_at_long_wavelengths": 1.98, "electronic_permittivity": 3.9, "refractive_index_at_589_nm": 2.08, "refractive_index_at_589_nm_by_polarisation": {"along a": 2.07, "along b": 2.07, "along c": 2.1}, "birefringence_at_long_wavelengths": 0.028, "birefringence_at_589_nm": 0.036, "abbe_number": 11, "onset_of_direct_absorption_at_1_per_μm_eV": 2.96, "onset_above_band_gap_eV": 0.06, "onset_of_direct_absorption_at_10_per_μm_eV": 3.94, "direct_absorption_at_589_nm_per_μm": 0, "efficiency_of_an_ideal_solar_cell_0.5_μm_thick_by_direct_absorption_percent": 5.0}, "ground_state": {"method": "r²SCAN+rVV10", "program": "dft", "energy_above_hull_meV_per_atom": 38, "magnetic_order": "none"}, "notes_on_the_results": {"notes": ["Every transition is moved up by 0.35 eV, which makes the least direct gap 2.90 eV, as in HSE06. That is also its band gap.", "The transition across r²SCAN+rVV10's least direct gap, at Γ, is allowed: its Kane energy 2|p|²/m is 2.17 eV, as a mean over polarisations (0.00 along a, 6.5 along b and 0.00 along c). Another strong transition lies only 0.07 eV higher, and isn't counted.", "Some polarisation reaches 1 per μm at 2.92 eV, and at 3.01 eV all of them do, a spread of 0.09 eV. By axis, it is first reached at 3.01 eV along a, 2.92 eV along b and 2.98 eV along c.", "Up to 10 eV, the mean ε₂, smoothed by 0.1 eV, has a peak of 7.8 at 5.1 eV.", "Sunlight (AM1.5G) offers 2.4 mA/cm² above the band gap of 2.90 eV, of which a film 500 nm thick on a mirror, with no reflection at its front, absorbs 2.1. With only the radiative loss of a perfect absorber with that gap, a film's efficiency would be 5.0%.", "Spin–orbit coupling, which is left out, narrows the band gap by 0.08 eV, and may move the onsets by as much."]}, "run_times": {"this_property": ["HSE06 single point with band energies (18 atoms, 24 k-points, bands at 5 k-points): 46 s on 32 vCPUs (Intel Xeon).", "r²SCAN+rVV10 single point with independent-particle optics (18 atoms, 40 k-points, 20-point k-mesh for the optics, 190 bands, k·p interpolation between the k-points): 3.4 min on 4 vCPUs (Intel Xeon).", "r²SCAN+rVV10 single point with independent-particle optics (18 atoms, 40 k-points, 1 k-point for the optics, 38 empty bands): 77 s on 4 vCPUs (Intel Xeon).", "Together these used 43 vCPU-minutes."]}}